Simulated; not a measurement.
{"material": "amorphous Ti₇₀Nb₃₀ oxide", "nominal_atomic_percent": {"Nb": 9.52, "O": 68.25, "Ti": 22.22}, "how_its_cells_were_made": "The learned potential PET-MAD-S 1.6 cooled 6 melts of about 104 atoms (starting temperature 3400 to 3700 K) at 74 to 82 K/ps, with its pressure corrected to DFT's, to 45% of their starting temperature, and then to 300 K in a few ps. VASP, in r²SCAN+rVV10 without spin, then relaxed each glass's atoms and volume at 0 K. Springs kept the hot anions from pairing. So fast a quench leaves more disorder than a real glass has, and the composition may really crystallise or unmix.", "cell": "Number 1 of 6. One cell's values scatter about the glass's.", "atoms_in_the_cell": {"Nb": 10, "O": 69, "Ti": 22}, "structure": {"method": "A learned potential's quench, last relaxed in r²SCAN+rVV10 by our DFT code.", "cubic_cell_side_angstrom": 10.858, "positions_angstrom": {"Nb": [[4.61, 9.42, 1.7], [4.52, 7.67, 9.39], [1.66, 5.58, 0.25], [10.61, 2.88, 4.42], [9.63, 8.98, 6.48], [6.24, 6.07, 4.98], [9.32, 10.82, 10.13], [1.58, 8.0, 8.18], [4.93, 9.1, 4.7], [6.15, 1.79, 8.84]], "O": [[0.99, 6.47, 9.28], [0.38, 2.31, 6.14], [8.43, 10.34, 0.87], [1.82, 9.94, 7.9], [2.68, 8.51, 9.82], [8.98, 1.94, 4.61], [0.1, 6.32, 3.1], [6.2, 1.59, 5.06], [1.89, 3.37, 4.5], [4.06, 9.73, 6.22], [7.47, 5.58, 6.7], [4.43, 0.12, 4.1], [8.78, 7.9, 1.93], [5.68, 6.15, 9.19], [5.07, 8.32, 0.32], [10.54, 0.77, 8.6], [4.51, 3.07, 3.6], [6.66, 2.74, 2.09], [9.92, 4.56, 4.93], [4.18, 2.54, 6.5], [6.82, 4.16, 4.52], [4.01, 3.24, 0.69], [0.09, 3.06, 2.47], [8.18, 9.9, 8.94], [5.84, 0.51, 7.45], [7.25, 0.4, 3.15], [6.07, 5.16, 0.89], [3.78, 8.48, 3.07], [7.66, 1.42, 9.7], [6.56, 9.72, 5.35], [0.5, 1.03, 3.69], [2.51, 1.86, 2.22], [0.57, 10.32, 1.88], [2.74, 6.1, 4.42], [7.89, 6.76, 4.55], [2.32, 5.14, 2.01], [1.79, 1.35, 10.8], [4.97, 4.98, 6.21], [1.82, 2.09, 8.15], [10.78, 9.58, 10.36], [10.45, 5.79, 0.34], [0.14, 10.3, 5.8], [1.59, 7.62, 1.25], [5.59, 8.86, 8.48], [4.85, 7.36, 5.5], [8.48, 10.7, 6.52], [10.08, 7.6, 5.38], [6.84, 3.11, 7.36], [8.25, 5.26, 9.38], [1.68, 7.36, 6.44], [4.63, 1.23, 9.85], [7.91, 8.21, 6.95], [3.04, 10.22, 0.88], [9.18, 9.9, 3.92], [3.48, 7.11, 7.91], [1.32, 8.66, 3.86], [5.69, 3.66, 9.37], [6.23, 9.05, 2.78], [5.05, 0.54, 1.59], [10.33, 3.58, 8.93], [1.43, 3.93, 10.46], [8.45, 4.98, 2.32], [10.25, 1.52, 0.2], [2.48, 0.91, 5.96], [3.46, 5.97, 10.47], [2.36, 4.66, 6.88], [9.99, 5.85, 7.43], [10.53, 8.5, 7.98], [5.61, 5.91, 3.26]], "Ti": [[0.21, 10.1, 3.82], [4.82, 4.65, 10.68], [3.57, 1.42, 0.48], [3.14, 6.16, 6.19], [2.89, 3.5, 2.97], [6.74, 4.52, 2.51], [0.55, 2.26, 9.56], [1.76, 7.06, 3.18], [9.61, 6.29, 1.92], [5.75, 1.55, 3.04], [10.11, 5.34, 9.13], [6.87, 4.96, 8.35], [1.45, 9.26, 0.48], [8.04, 9.49, 2.44], [9.2, 5.99, 5.79], [5.8, 3.34, 5.86], [2.23, 2.92, 6.44], [4.28, 0.69, 5.89], [6.99, 9.67, 7.51], [0.69, 1.46, 1.74], [1.01, 0.48, 7.19], [7.84, 0.57, 4.91]]}}, "density": {"method": "The volume that VASP's r²SCAN+rVV10 gave after the learned potential's quench.", "known_error": "It was 4% from the measured density (root mean square) in 45 oxide glasses and dense films.", "g_per_cm3": 4.0}, "thermal_conductivity": {"method": "Calculated by the harmonic theory of Allen and Feldman, in r²SCAN+rVV10 without spin, by our plane-wave PAW DFT code. That relaxed the cell's atoms again at its volume, to 0.003 eV/Å, and found its force constants by perturbation theory, at 500 eV and Γ. They were interpolated to 4×4×4 wavevectors, with the long-ranged forces of the Born charges. A mode's diffusivity sums its couplings to the others by the heat flux, and we gave that sum's delta function a Gaussian's standard deviation of 1.2 meV, which is four spacings of the lower half of the modes. The modes have Bose–Einstein statistics, and the structure is frozen at every temperature. Anharmonicity, the long free paths of sound waves, any electrons' heat and a film's interfaces are left out.", "known_error": "It usually reads low, and it failed its check on films. For about 55 bulk oxide glasses at room temperature, it gave a median 0.8 of the measured value, and 0.65 to 1.1 for eight in ten. About a quarter of those were measured as diffusivities, which we multiplied by our own heat capacities. For 19 oxide and nitride films the median was 0.8 too, but that range was 0.5 to 1.6, and it predicted the changes between one laboratory's films no better than assuming none. In–Zn and In–Ga–Zn oxides read 0.45 to 0.75, and no oxide of Hf or Zr could be checked. Other temperatures are nearly unchecked, and the cold values can be much lower still, as Si₃N₄'s was at 100 K.", "at_300_k_w_per_m_k": 0.951, "along_x_y_and_z_at_300_k_w_per_m_k": [0.925, 0.97, 0.959], "by_temperature_w_per_m_k": {"100 K": 0.452, "150 K": 0.642, "200 K": 0.779, "250 K": 0.878, "300 K": 0.951, "400 K": 1.05, "500 K": 1.1, "600 K": 1.13}}, "dielectric_response": {"method": "Perturbation theory in r²SCAN+rVV10 by our DFT code, on a shifted 2×2×2 mesh, with the ions' part from the harmonic modes at Γ. One soft mode can dominate that part in a cell.", "known_error": "These weren't themselves checked against measurements. In 356 oxide cells both constants were a median 2% above those of a method in VASP, whose static constant erred by about 25% against measured oxides. That one was 1.6 to 1.8 times too high for five of nine films with much La or Zr, and only 0.4 to 0.6 of the four highest measured constants, those of Nb₂O₅, SrTa₂O₆, LaLuO₃ and a bismuth borate.", "electronic_dielectric_constant": 5.12, "static_dielectric_constant": 26.6, "mean_born_charges_e": {"Nb": 6.43, "O": -2.65, "Ti": 5.38}}, "run_times": ["r²SCAN+rVV10 relaxation, perturbation theory with a field and Allen–Feldman sums in our DFT code (101 atoms): 497 s on 16 vCPUs (AMD EPYC)."]}